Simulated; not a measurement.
{"material": "amorphous Si₃N₄ on AlGaAs₂", "family": "amorphous insulators on silicon, germanium and other cubic channels", "design": {"channel": "AlGaAs2", "host": "Si", "guest": null, "share": 0.1, "nitrogen": 1}, "what": "one periodic stack of amorphous Si₃N₄ and AlGaAs₂(001), with two interfaces", "formula": "Al24Ga24As40N108Si75", "method": "A stack is periodic, with two abrupt interfaces on AlGaAs₂(001), and has no native oxide, interlayer, hydrogen or fixed charge. Both of the channel's faces end in Al and Ga. The insulator has just enough extra anions to take the electrons of the faces' cut bonds. The channel is an unstrained, ordered cell of eight atoms, and not a random alloy. The insulator was melted and quenched between the faces by the learned potential PET-MAD, with every mass set to 25 u, under restraints that keep the channel whole, its back bonds free of anions, the anions apart and the film unpolarised. Then r²SCAN relaxed it for up to about eight steps at one k-point, with the channel's inner planes held, and lined up the two sides by the potentials at their atoms. The insulator's edges are medians over 4 cells of the glass alone, which PET-MAD quenched and r²SCAN relaxed. They are from PBE0 with 1/ε∞ of exact exchange, in one snapshot of PET-MAD's zero-point and 300 K vibrations. The channel's edges are HSE06's at r²SCAN's lattice, with the valence edge raised as spin–orbit coupling raises r²SCAN's. The code is our DFT code, but for the channel's lattice and spin–orbit shift and the glass's ε∞, which are VASP's.", "check_against_measurements": {"summary": "This method failed its check, against internal photoemission from one group on 12 channels and photoemission from seven groups on silicon. Between channels, a change in the insulator's conduction edge over the channel's valence edge was 0.68 eV off (root mean square), where 0.5 was allowed and predicting no change gives 0.70. A change of insulator was 0.69 eV off for electrons, against 0.64, and 0.87 for holes, against 0.92. Without silica, both were about twice as far off as predicting no change. Against internal photoemission, the conduction edges of insulators other than silica lay 0.5 eV too low on silicon, on average, and 0.5 eV too high on germanium. Barriers for holes were 0.7 eV too high on average, and Al₂O₃'s and HfO₂'s on silicon 0.9 to 2.3 eV too high. Nine of the alloy channels weren't compared, SiGe among them. The channel's gap, which the barrier for electrons subtracts, is unchecked, as are the density, the permittivity and the bonds.", "properties": {}}, "caveats": ["The potential feels no long-range field, and it sets where the ions near the interface end up, and so the interface's dipole. Melting eight pairs again in r²SCAN moved their mean barriers by up to 0.7 eV, and the standard errors leave that out.", "A stack has a gap if r²SCAN gives it over 0.3 eV at its one k-point. The others are averaged in, and the mean is unsound if they are the majority.", "By our own rule, a cell is partly crystallised if its cations' strongest Bragg peak is over half a perfect crystal's. Glassy ones have 0.15 to 0.4 of it, and some lie between.", "The hybrid's gaps of these glasses can miss those of real films by about 2 eV either way. Silica's is 9.9 eV against a measured 8.9 (Afanas'ev and Stesmans, 2000)."], "this_stack": {"electron_barrier_ev": null, "hole_barrier_ev": null, "r2scan_gap_at_one_k_point_ev": 0.06}, "mean_of_all_stacks": {"electron_barrier_ev": null, "hole_barrier_ev": null, "percent_with_a_gap": 30.0}, "partly_crystallised": false, "strongest_bragg_peak_of_the_cations": 0.141, "mean_atom_of_the_channel_faces": {"bonds_to_insulator_anions": 2.125, "bonds_to_insulator_cations": 0.438, "bonds_along_the_face": 0.0, "share_with_under_four_bonds": 0.0}, "largest_force_left_ev_angstrom": 0.531, "quench_ps": 13.8, "structure_from_learned_potential": {"lattice_angstrom": [[11.347, 0.0, 0.0], [0.0, 11.347, 0.0], [0.0, 0.0, 33.128]], "sites_fractional": [["Al", 0.9727, 0.9958, 0.4321], ["Ga", 0.2754, 0.285, 0.4403], ["Al", 0.008, 0.4782, 0.4207], ["Ga", 0.277, 0.7665, 0.4336], ["Al", 0.4849, 0.9902, 0.424], ["Ga", 0.7844, 0.264, 0.4189], ["Al", 0.5015, 0.4736, 0.4304], ["Ga", 0.7767, 0.7942, 0.4237], ["As", 0.1494, 0.3712, 0.3835], ["As", 0.3614, 0.1264, 0.3862], ["As", 0.1269, 0.8765, 0.3919], ["As", 0.3797, 0.6178, 0.3881], ["As", 0.6305, 0.3716, 0.3834], ["As", 0.8851, 0.1174, 0.3777], ["As", 0.6267, 0.8837, 0.3812], ["As", 0.8782, 0.627, 0.3866], ["Al", 0.0095, 0.2517, 0.3418], ["Ga", 0.2445, 0.9982, 0.3442], ["Al", 0.0072, 0.7531, 0.3449], ["Ga", 0.2573, 0.507, 0.3419], ["Al", 0.4957, 0.244, 0.3438], ["Ga", 0.752, 0.0037, 0.3389], ["Al", 0.4984, 0.7452, 0.3434], ["Ga", 0.7517, 0.5038, 0.3426], ["As", 0.1246, 0.125, 0.2997], ["As", 0.3754, 0.375, 0.2997], ["As", 0.1246, 0.625, 0.2997], ["As", 0.3754, 0.875, 0.2997], ["As", 0.6246, 0.125, 0.2997], ["As", 0.8754, 0.375, 0.2997], ["As", 0.6246, 0.625, 0.2997], ["As", 0.8754, 0.875, 0.2997], ["Al", 0.0, 0.0, 0.2569], ["Ga", 0.25, 0.25, 0.2569], ["Al", 0.0, 0.5, 0.2569], ["Ga", 0.25, 0.75, 0.2569], ["Al", 0.5, 0.0, 0.2569], ["Ga", 0.75, 0.25, 0.2569], ["Al", 0.5, 0.5, 0.2569], ["Ga", 0.75, 0.75, 0.2569], ["As", 0.1246, 0.375, 0.2141], ["As", 0.3754, 0.125, 0.2141], ["As", 0.1246, 0.875, 0.2141], ["As", 0.3754, 0.625, 0.2141], ["As", 0.6246, 0.375, 0.2141], ["As", 0.8754, 0.125, 0.2141], ["As", 0.6246, 0.875, 0.2141], ["As", 0.8754, 0.625, 0.2141], ["Al", 0.0, 0.25, 0.1713], ["Ga", 0.25, 0.0, 0.1713], ["Al", 0.0, 0.75, 0.1713], ["Ga", 0.25, 0.5, 0.1713], ["Al", 0.5, 0.25, 0.1713], ["Ga", 0.75, 0.0, 0.1713], ["Al", 0.5, 0.75, 0.1713], ["Ga", 0.75, 0.5, 0.1713], ["As", 0.1246, 0.125, 0.1284], ["As", 0.3754, 0.375, 0.1284], ["As", 0.1246, 0.625, 0.1284], ["As", 0.3754, 0.875, 0.1284], ["As", 0.6246, 0.125, 0.1284], ["As", 0.8754, 0.375, 0.1284], ["As", 0.6246, 0.625, 0.1284], ["As", 0.8754, 0.875, 0.1284], ["Al", 0.999, 0.0033, 0.0845], ["Ga", 0.2474, 0.2556, 0.084], ["Al", 0.9962, 0.5073, 0.0855], ["Ga", 0.2428, 0.7591, 0.0847], ["Al", 0.4992, 0.9994, 0.0844], ["Ga", 0.7513, 0.2513, 0.086], ["Al", 0.4971, 0.5045, 0.0841], ["Ga", 0.7455, 0.7534, 0.0841], ["As", 0.118, 0.3829, 0.0438], ["As", 0.38, 0.1303, 0.0416], ["As", 0.1234, 0.886, 0.0389], ["As", 0.3698, 0.6394, 0.0427], ["As", 0.6398, 0.3886, 0.0447], ["As", 0.8856, 0.1393, 0.043], ["As", 0.6109, 0.8675, 0.0377], ["As", 0.8882, 0.651, 0.0423], ["Al", 0.0131, 0.2726, 0.987], ["Ga", 0.2785, 0.9859, 0.9971], ["Al", 0.0023, 0.7699, 0.9886], ["Ga", 0.202, 0.5541, 0.0051], ["Al", 0.5043, 0.2733, 0.0047], ["Ga", 0.7509, 0.0062, 0.0099], ["Al", 0.4683, 0.7523, 0.9871], ["Ga", 0.7955, 0.4991, 0.0038], ["N", 0.8619, 0.9005, 0.4556], ["Si", 0.674, 0.6996, 0.837], ["N", 0.0946, 0.7591, 0.8228], ["Si", 0.18, 0.8836, 0.8034], ["N", 0.2206, 0.5277, 0.7061], ["N", 0.1203, 0.5698, 0.8786], ["Si", 0.0765, 0.5004, 0.6916], ["N", 0.3331, 0.0785, 0.7626], ["Si", 0.9523, 0.2233, 0.4722], ["Si", 0.9438, 0.7027, 0.8144], ["Si", 0.9219, 0.4402, 0.4887], ["N", 0.5891, 0.4302, 0.7343], ["Si", 0.8423, 0.8927, 0.5883], ["N", 0.441, 0.8518, 0.4561], ["N", 0.881, 0.8476, 0.5401], ["N", 0.1088, 0.902, 0.5717], ["Si", 0.2908, 0.4137, 0.7329], ["N", 0.2246, 0.7542, 0.9022], ["Si", 0.3239, 0.074, 0.8166], ["N", 0.9585, 0.2446, 0.6285], ["N", 0.8028, 0.7838, 0.8305], ["Si", 0.058, 0.046, 0.5787], ["Si", 0.2722, 0.4495, 0.6628], ["N", 0.3073, 0.9235, 0.6258], ["N", 0.0115, 0.6233, 0.6645], ["Si", 0.1175, 0.2757, 0.5314], ["Si", 0.4626, 0.7741, 0.5561], ["Si", 0.6018, 0.5787, 0.7582], ["Si", 0.4201, 0.7417, 0.8054], ["N", 0.6642, 0.6908, 0.7297], ["Si", 0.682, 0.1682, 0.9329], ["Si", 0.1187, 0.6049, 0.5042], ["Si", 0.5349, 0.736, 0.4733], ["N", 0.0925, 0.1275, 0.5389], ["N", 0.6159, 0.256, 0.5062], ["N", 0.3497, 0.2714, 0.9118], ["Si", 0.1303, 0.1423, 0.9321], ["N", 0.054, 0.1784, 0.7882], ["Si", 0.1766, 0.6167, 0.9265], ["N", 0.5333, 0.4211, 0.9142], ["Si", 0.8615, 0.4245, 0.7271], ["N", 0.3309, 0.8761, 0.7077], ["Si", 0.2834, 0.3519, 0.9534], ["N", 0.0384, 0.5252, 0.4722], ["Si", 0.4082, 0.9666, 0.4969], ["Si", 0.6677, 0.039, 0.7613], ["N", 0.691, 0.8914, 0.5934], ["N", 0.7992, 0.5153, 0.4971], ["Si", 0.8567, 0.1301, 0.6248], ["N", 0.907, 0.7431, 0.7659], ["Si", 0.1795, 0.9218, 0.7124], ["N", 0.7238, 0.3961, 0.8503], ["N", 0.1414, 0.1161, 0.6166], ["N", 0.4896, 0.9164, 0.5408], ["N", 0.2642, 0.986, 0.4966], ["Si", 0.4983, 0.2295, 0.4794], ["N", 0.9198, 0.9792, 0.8059], ["N", 0.7222, 0.6848, 0.6472], ["N", 0.9366, 0.0769, 0.7256], ["N", 0.2004, 0.2925, 0.7413], ["N", 0.5378, 0.9624, 0.7632], ["N", 0.9162, 0.3525, 0.4413], ["Si", 0.3936, 0.5377, 0.8078], ["N", 0.6372, 0.6117, 0.8774], ["Si", 0.6074, 0.6846, 0.6829], ["Si", 0.394, 0.9393, 0.7503], ["N", 0.1666, 0.2647, 0.9611], ["N", 0.75, 0.0403, 0.9519], ["N", 0.9353, 0.7888, 0.6106], ["N", 0.7067, 0.0087, 0.5215], ["N", 0.3217, 0.6506, 0.8316], ["Si", 0.1686, 0.097, 0.4946], ["N", 0.0118, 0.4267, 0.7357], ["N", 0.8129, 0.1663, 0.4675], ["Si", 0.7083, 0.1456, 0.5012], ["N", 0.7762, 0.2806, 0.9228], ["Si", 0.2359, 0.4713, 0.5773], ["Si", 0.8401, 0.3408, 0.6379], ["Si", 0.7884, 0.481, 0.8128], ["N", 0.9103, 0.8823, 0.9587], ["N", 0.375, 0.3757, 0.6919], ["N", 0.1365, 0.3857, 0.6554], ["N", 0.0542, 0.659, 0.5443], ["N", 0.6906, 0.7655, 0.4846], ["Si", 0.9053, 0.0276, 0.9396], ["Si", 0.0031, 0.7797, 0.5624], ["Si", 0.6093, 0.2206, 0.6182], ["N", 0.4622, 0.0412, 0.8358], ["N", 0.9211, 0.5576, 0.826], ["N", 0.5569, 0.2509, 0.798], ["Si", 0.0069, 0.0466, 0.7698], ["N", 0.2092, 0.0117, 0.9378], ["N", 0.6996, 0.1734, 0.7403], ["N", 0.7624, 0.932, 0.7464], ["Si", 0.835, 0.8648, 0.7865], ["N", 0.5219, 0.6261, 0.9566], ["N", 0.5837, 0.6009, 0.4523], ["Si", 0.2455, 0.1559, 0.7324], ["Si", 0.4474, 0.4986, 0.9501], ["N", 0.2075, 0.0704, 0.6944], ["N", 0.5529, 0.795, 0.8268], ["N", 0.6878, 0.5856, 0.8005], ["N", 0.4062, 0.3819, 0.9817], ["N", 0.1038, 0.651, 0.9693], ["Si", 0.076, 0.3258, 0.7705], ["N", 0.7556, 0.2352, 0.6125], ["N", 0.4769, 0.4466, 0.8372], ["N", 0.992, 0.1376, 0.95], ["Si", 0.101, 0.2723, 0.6227], ["Si", 0.8228, 0.3057, 0.8754], ["Si", 0.8224, 0.1719, 0.7076], ["Si", 0.8537, 0.9584, 0.7039], ["Si", 0.5029, 0.2731, 0.9178], ["N", 0.1597, 0.3423, 0.5773], ["N", 0.8525, 0.9764, 0.8908], ["Si", 0.7817, 0.8812, 0.9276], ["N", 0.3285, 0.2271, 0.8283], ["N", 0.3328, 0.8495, 0.7873], ["N", 0.4328, 0.3382, 0.4527], ["N", 0.3183, 0.5183, 0.6177], ["Si", 0.6322, 0.7817, 0.6218], ["N", 0.9796, 0.3173, 0.5135], ["N", 0.9135, 0.3957, 0.981], ["N", 0.9329, 0.4035, 0.8912], ["N", 0.8867, 0.1892, 0.8491], ["Si", 0.3153, 0.6603, 0.5197], ["N", 0.5942, 0.1879, 0.8856], ["Si", 0.6061, 0.9966, 0.5644], ["Si", 0.8232, 0.7009, 0.7252], ["N", 0.6799, 0.7859, 0.9293], ["N", 0.2498, 0.5285, 0.5316], ["Si", 0.6567, 0.3108, 0.7611], ["N", 0.8306, 0.3153, 0.6921], ["N", 0.5097, 0.5707, 0.6699], ["Si", 0.2671, 0.2381, 0.8731], ["N", 0.5658, 0.3227, 0.6492], ["Si", 0.6572, 0.6402, 0.9296], ["Si", 0.0168, 0.4776, 0.8571], ["Si", 0.1898, 0.0102, 0.6476], ["Si", 0.9968, 0.7766, 0.6588], ["N", 0.2088, 0.998, 0.8334], ["N", 0.4815, 0.0804, 0.4713], ["N", 0.5441, 0.8179, 0.6647], ["N", 0.8019, 0.0649, 0.6692], ["N", 0.6838, 0.0399, 0.8195], ["Si", 0.8453, 0.5855, 0.6532], ["N", 0.3585, 0.857, 0.9676], ["N", 0.2259, 0.69, 0.4804], ["N", 0.7594, 0.5371, 0.9468], ["Si", 0.4212, 0.6367, 0.6326], ["N", 0.1133, 0.9337, 0.7584], ["Si", 0.575, 0.1463, 0.8376], ["N", 0.1053, 0.8865, 0.6685], ["Si", 0.7926, 0.8865, 0.5012], ["N", 0.4664, 0.6285, 0.7746], ["N", 0.0497, 0.1105, 0.4601], ["N", 0.3462, 0.4225, 0.7796], ["N", 0.1287, 0.1969, 0.88], ["N", 0.4631, 0.6834, 0.5146], ["Si", 0.0342, 0.2234, 0.8385], ["N", 0.5605, 0.204, 0.9594], ["N", 0.8434, 0.4755, 0.6221], ["Si", 0.264, 0.8749, 0.9299], ["Si", 0.7095, 0.6097, 0.4801], ["Si", 0.5219, 0.4164, 0.6842], ["N", 0.8343, 0.5592, 0.706], ["N", 0.2197, 0.2452, 0.4927], ["Si", 0.43, 0.3286, 0.8093], ["Si", 0.3878, 0.8266, 0.6614], ["N", 0.8822, 0.815, 0.6919], ["N", 0.7933, 0.3837, 0.7722], ["N", 0.5227, 0.704, 0.5959], ["Si", 0.5538, 0.939, 0.8157], ["N", 0.2822, 0.5098, 0.9418], ["N", 0.9106, 0.0282, 0.5929], ["Si", 0.596, 0.4678, 0.8697], ["Si", 0.8412, 0.0423, 0.8451], ["N", 0.3114, 0.7543, 0.562], ["Si", 0.8477, 0.4163, 0.9367], ["Si", 0.2459, 0.8668, 0.5832], ["N", 0.0654, 0.3677, 0.8225], ["Si", 0.1909, 0.6875, 0.8556], ["N", 0.5597, 0.1116, 0.5901]]}, "structure_after_r2scan": {"lattice_angstrom": [[11.347, 0.0, 0.0], [0.0, 11.347, 0.0], [0.0, 0.0, 33.128]], "sites_fractional": [["Al", 0.971, 0.9858, 0.4348], ["Ga", 0.27, 0.2749, 0.4439], ["Al", 0.0052, 0.4725, 0.4215], ["Ga", 0.2715, 0.7532, 0.4339], ["Al", 0.4743, 0.983, 0.4272], ["Ga", 0.783, 0.2566, 0.4204], ["Al", 0.4967, 0.4644, 0.4326], ["Ga", 0.7737, 0.7871, 0.425], ["As", 0.1503, 0.3651, 0.3854], ["As", 0.3589, 0.1222, 0.3871], ["As", 0.1255, 0.8708, 0.3926], ["As", 0.379, 0.6122, 0.3884], ["As", 0.6293, 0.3648, 0.385], ["As", 0.8861, 0.1105, 0.3791], ["As", 0.6232, 0.8817, 0.3842], ["As", 0.8749, 0.6224, 0.3875], ["Al", 0.0075, 0.2502, 0.343], ["Ga", 0.2417, 0.9955, 0.3444], ["Al", 0.0035, 0.7498, 0.3451], ["Ga", 0.2538, 0.5034, 0.3423], ["Al", 0.4937, 0.2416, 0.3442], ["Ga", 0.7483, 0.0008, 0.3401], ["Al", 0.4976, 0.7446, 0.3442], ["Ga", 0.7481, 0.5005, 0.3432], ["As", 0.1246, 0.125, 0.2997], ["As", 0.3754, 0.375, 0.2997], ["As", 0.1246, 0.625, 0.2997], ["As", 0.3754, 0.875, 0.2997], ["As", 0.6246, 0.125, 0.2997], ["As", 0.8754, 0.375, 0.2997], ["As", 0.6246, 0.625, 0.2997], ["As", 0.8754, 0.875, 0.2997], ["Al", 0.0, 0.0, 0.2569], ["Ga", 0.25, 0.25, 0.2569], ["Al", 0.0, 0.5, 0.2569], ["Ga", 0.25, 0.75, 0.2569], ["Al", 0.5, 0.0, 0.2569], ["Ga", 0.75, 0.25, 0.2569], ["Al", 0.5, 0.5, 0.2569], ["Ga", 0.75, 0.75, 0.2569], ["As", 0.1246, 0.375, 0.2141], ["As", 0.3754, 0.125, 0.2141], ["As", 0.1246, 0.875, 0.2141], ["As", 0.3754, 0.625, 0.2141], ["As", 0.6246, 0.375, 0.2141], ["As", 0.8754, 0.125, 0.2141], ["As", 0.6246, 0.875, 0.2141], ["As", 0.8754, 0.625, 0.2141], ["Al", 0.0, 0.25, 0.1713], ["Ga", 0.25, 0.0, 0.1713], ["Al", 0.0, 0.75, 0.1713], ["Ga", 0.25, 0.5, 0.1713], ["Al", 0.5, 0.25, 0.1713], ["Ga", 0.75, 0.0, 0.1713], ["Al", 0.5, 0.75, 0.1713], ["Ga", 0.75, 0.5, 0.1713], ["As", 0.1246, 0.125, 0.1284], ["As", 0.3754, 0.375, 0.1284], ["As", 0.1246, 0.625, 0.1284], ["As", 0.3754, 0.875, 0.1284], ["As", 0.6246, 0.125, 0.1284], ["As", 0.8754, 0.375, 0.1284], ["As", 0.6246, 0.625, 0.1284], ["As", 0.8754, 0.875, 0.1284], ["Al", 0.0014, 0.0019, 0.0849], ["Ga", 0.2444, 0.2547, 0.0846], ["Al", 0.9939, 0.5081, 0.086], ["Ga", 0.2431, 0.7566, 0.0845], ["Al", 0.498, 0.9999, 0.0846], ["Ga", 0.7485, 0.2528, 0.0863], ["Al", 0.491, 0.5089, 0.0838], ["Ga", 0.7417, 0.7546, 0.0854], ["As", 0.1166, 0.3851, 0.0437], ["As", 0.3697, 0.1228, 0.0424], ["As", 0.119, 0.8794, 0.0385], ["As", 0.3715, 0.6458, 0.0404], ["As", 0.6294, 0.3844, 0.0449], ["As", 0.8844, 0.1366, 0.0439], ["As", 0.6087, 0.8654, 0.0391], ["As", 0.8794, 0.6462, 0.0437], ["Al", 0.9968, 0.2572, 0.9884], ["Ga", 0.2747, 0.9762, 0.9964], ["Al", 0.9872, 0.7632, 0.9906], ["Ga", 0.2005, 0.5554, 0.0058], ["Al", 0.4896, 0.2665, 0.0062], ["Ga", 0.7625, 0.9879, 0.0117], ["Al", 0.49, 0.7624, 0.9779], ["Ga", 0.784, 0.4923, 0.0063], ["N", 0.8598, 0.8904, 0.4579], ["Si", 0.6586, 0.6881, 0.8377], ["N", 0.0801, 0.7472, 0.8237], ["Si", 0.1663, 0.8717, 0.8035], ["N", 0.2051, 0.5162, 0.7087], ["N", 0.104, 0.5606, 0.8805], ["Si", 0.0615, 0.4882, 0.6939], ["N", 0.3194, 0.0666, 0.7634], ["Si", 0.9528, 0.2137, 0.4735], ["Si", 0.9294, 0.6891, 0.8157], ["Si", 0.9174, 0.4316, 0.489], ["N", 0.5736, 0.4187, 0.7357], ["Si", 0.8314, 0.8802, 0.59], ["N", 0.4329, 0.846, 0.4595], ["N", 0.8706, 0.8345, 0.5424], ["N", 0.0938, 0.8952, 0.5733], ["Si", 0.2743, 0.4011, 0.7349], ["N", 0.2122, 0.7434, 0.9031], ["Si", 0.3098, 0.0617, 0.8173], ["N", 0.943, 0.2357, 0.6302], ["N", 0.7874, 0.7714, 0.832], ["Si", 0.041, 0.0364, 0.5813], ["Si", 0.2571, 0.4401, 0.6647], ["N", 0.2956, 0.9187, 0.6221], ["N", 0.9954, 0.6118, 0.6677], ["Si", 0.1099, 0.2686, 0.5341], ["Si", 0.4541, 0.7604, 0.5575], ["Si", 0.5874, 0.5666, 0.7593], ["Si", 0.4048, 0.7297, 0.8058], ["N", 0.6494, 0.6805, 0.7316], ["Si", 0.6624, 0.1616, 0.9346], ["Si", 0.1104, 0.5987, 0.5055], ["Si", 0.5284, 0.7267, 0.4752], ["N", 0.0783, 0.1222, 0.5427], ["N", 0.6099, 0.2402, 0.508], ["N", 0.3307, 0.2642, 0.9134], ["Si", 0.1145, 0.1288, 0.9333], ["N", 0.0353, 0.1668, 0.7909], ["Si", 0.1616, 0.6098, 0.9277], ["N", 0.5166, 0.4117, 0.9157], ["Si", 0.8471, 0.4128, 0.7293], ["N", 0.3181, 0.8659, 0.7073], ["Si", 0.2651, 0.3416, 0.9556], ["N", 0.0313, 0.5198, 0.4731], ["Si", 0.4069, 0.9542, 0.5022], ["Si", 0.6537, 0.0267, 0.7623], ["N", 0.6813, 0.8811, 0.5962], ["N", 0.7919, 0.5033, 0.4971], ["Si", 0.8414, 0.1197, 0.6268], ["N", 0.8919, 0.7298, 0.7677], ["Si", 0.1666, 0.9135, 0.7126], ["N", 0.7088, 0.3855, 0.853], ["N", 0.1241, 0.1077, 0.6189], ["N", 0.4903, 0.9013, 0.5431], ["N", 0.2633, 0.9719, 0.5189], ["Si", 0.4903, 0.2203, 0.482], ["N", 0.9054, 0.9669, 0.8083], ["N", 0.7091, 0.6756, 0.6504], ["N", 0.9214, 0.0652, 0.7277], ["N", 0.1857, 0.2784, 0.7436], ["N", 0.5242, 0.9498, 0.7642], ["N", 0.9168, 0.3433, 0.442], ["Si", 0.3788, 0.5259, 0.8091], ["N", 0.6254, 0.6043, 0.8799], ["Si", 0.5909, 0.6765, 0.6848], ["Si", 0.3806, 0.9273, 0.7499], ["N", 0.1501, 0.2506, 0.9637], ["N", 0.7292, 0.0335, 0.9539], ["N", 0.9241, 0.7771, 0.6125], ["N", 0.7019, 0.9989, 0.5234], ["N", 0.3067, 0.6392, 0.8327], ["Si", 0.1631, 0.0848, 0.5021], ["N", 0.9971, 0.4144, 0.7383], ["N", 0.8122, 0.1583, 0.4695], ["Si", 0.7076, 0.1351, 0.503], ["N", 0.7604, 0.2725, 0.9261], ["Si", 0.224, 0.4653, 0.5786], ["Si", 0.8255, 0.3302, 0.6402], ["Si", 0.7726, 0.4684, 0.8146], ["N", 0.8782, 0.8782, 0.9658], ["N", 0.3595, 0.364, 0.694], ["N", 0.1212, 0.3753, 0.6581], ["N", 0.0471, 0.6497, 0.5464], ["N", 0.6845, 0.7566, 0.4861], ["Si", 0.8842, 0.0173, 0.9395], ["Si", 0.9962, 0.7712, 0.5647], ["Si", 0.5926, 0.2127, 0.6187], ["N", 0.4475, 0.0284, 0.8373], ["N", 0.9046, 0.5452, 0.8283], ["N", 0.5424, 0.2397, 0.7997], ["Si", 0.9925, 0.0346, 0.7715], ["N", 0.195, 0.9997, 0.9397], ["N", 0.6856, 0.1617, 0.7423], ["N", 0.7496, 0.9198, 0.7483], ["Si", 0.8217, 0.8526, 0.7881], ["N", 0.5079, 0.611, 0.9583], ["N", 0.5772, 0.5927, 0.4535], ["Si", 0.2357, 0.1448, 0.7317], ["Si", 0.4296, 0.4878, 0.9515], ["N", 0.1966, 0.0585, 0.6942], ["N", 0.5366, 0.7827, 0.8283], ["N", 0.6706, 0.5721, 0.8027], ["N", 0.3882, 0.3732, 0.984], ["N", 0.0924, 0.6485, 0.971], ["Si", 0.061, 0.3116, 0.7726], ["N", 0.7392, 0.2251, 0.6163], ["N", 0.4626, 0.4357, 0.8389], ["N", 0.975, 0.1235, 0.9504], ["Si", 0.0861, 0.2626, 0.6246], ["Si", 0.8067, 0.2942, 0.878], ["Si", 0.8084, 0.1605, 0.7093], ["Si", 0.8402, 0.9472, 0.7054], ["Si", 0.4839, 0.264, 0.9187], ["N", 0.148, 0.3361, 0.5799], ["N", 0.8276, 0.9575, 0.8932], ["Si", 0.7465, 0.8788, 0.9339], ["N", 0.3158, 0.2142, 0.8303], ["N", 0.3193, 0.8381, 0.7875], ["N", 0.4269, 0.3309, 0.4558], ["N", 0.3032, 0.5108, 0.6202], ["Si", 0.6197, 0.7704, 0.6233], ["N", 0.9763, 0.3109, 0.5144], ["N", 0.8999, 0.3841, 0.9838], ["N", 0.9184, 0.3916, 0.8937], ["N", 0.8701, 0.1741, 0.8533], ["Si", 0.307, 0.6546, 0.5208], ["N", 0.5773, 0.1772, 0.8872], ["Si", 0.6012, 0.9854, 0.5663], ["Si", 0.8088, 0.6906, 0.7264], ["N", 0.6435, 0.7784, 0.9406], ["N", 0.2408, 0.5222, 0.533], ["Si", 0.6415, 0.2992, 0.7623], ["N", 0.8156, 0.3045, 0.6944], ["N", 0.4928, 0.5626, 0.6724], ["Si", 0.2502, 0.2292, 0.8742], ["N", 0.5447, 0.3146, 0.6494], ["Si", 0.6413, 0.6263, 0.9321], ["Si", 0.0015, 0.4658, 0.8589], ["Si", 0.1805, 0.9974, 0.6462], ["Si", 0.9855, 0.7656, 0.6602], ["N", 0.196, 0.9837, 0.8346], ["N", 0.4558, 0.0732, 0.4745], ["N", 0.528, 0.8077, 0.6652], ["N", 0.7875, 0.0533, 0.6711], ["N", 0.6682, 0.0272, 0.8211], ["Si", 0.8316, 0.5761, 0.6559], ["N", 0.3609, 0.8551, 0.9644], ["N", 0.2175, 0.6841, 0.4813], ["N", 0.7505, 0.5319, 0.9491], ["Si", 0.407, 0.6284, 0.6334], ["N", 0.0991, 0.9233, 0.7591], ["Si", 0.5592, 0.1341, 0.8389], ["N", 0.0945, 0.8748, 0.6693], ["Si", 0.7869, 0.8757, 0.5029], ["N", 0.4519, 0.6157, 0.776], ["N", 0.0515, 0.0956, 0.4642], ["N", 0.3293, 0.4103, 0.7819], ["N", 0.1139, 0.1827, 0.8818], ["N", 0.4563, 0.6708, 0.5157], ["Si", 0.0171, 0.2105, 0.8409], ["N", 0.5405, 0.1961, 0.9606], ["N", 0.8284, 0.4655, 0.625], ["Si", 0.2573, 0.867, 0.9287], ["Si", 0.7047, 0.6008, 0.4803], ["Si", 0.5046, 0.4083, 0.6854], ["N", 0.8185, 0.5472, 0.7087], ["N", 0.2186, 0.2298, 0.4975], ["Si", 0.4156, 0.3168, 0.811], ["Si", 0.3708, 0.8219, 0.6587], ["N", 0.8723, 0.8046, 0.6941], ["N", 0.7775, 0.3712, 0.7743], ["N", 0.512, 0.6905, 0.5974], ["Si", 0.5375, 0.9265, 0.8165], ["N", 0.2648, 0.5014, 0.9445], ["N", 0.8945, 0.0181, 0.5951], ["Si", 0.5814, 0.4592, 0.8713], ["Si", 0.8231, 0.0271, 0.8469], ["N", 0.3025, 0.7519, 0.5616], ["Si", 0.8349, 0.4076, 0.9389], ["Si", 0.2431, 0.8863, 0.5704], ["N", 0.0501, 0.3548, 0.8252], ["Si", 0.1761, 0.6764, 0.8565], ["N", 0.5482, 0.1008, 0.5911]]}, "definitions": "The barrier for holes is the channel's valence edge less the insulator's, and that for electrons is the insulator's conduction edge less the channel's. By our own rule, the glass's valence edge passes over one filled level for every 20 anions, which in oxides usually puts it 0.2 to 0.7 eV under the highest, and with nitrogen can put it further. Its conduction edge passes over up to as many empty levels that are spread over fewer than ten atoms.", "notes_on_the_results": {"why_null": "Most of this design's stacks have no gap, so charge can cross their interfaces and pin the line-up. The mean barriers are left null, as are those of each stack with no gap."}, "run_times": ["r²SCAN and HSE06 on the channel's crystal in our DFT code (8 atoms): 41 s on 16 vCPUs (AMD EPYC).", "melt, quench and vibrations of the glass with PET-MAD, 6 runs (133 atoms): 1,193 to 2,616 s each on 4 vCPUs (AMD EPYC, Intel Xeon).", "r²SCAN relaxation of the glass in our DFT code, 4 runs (133 atoms): 79 to 290 s each on 16 vCPUs (AMD EPYC, Intel Xeon).", "levels of the glass in our DFT code, once with HSE06 and twice with dielectric-dependent PBE0, 4 runs (133 atoms): 159 to 554 s each on 16 vCPUs (AMD EPYC).", "r²SCAN relaxation of the glass in our DFT code, with no result, 2 runs: 426 to 489 s each on 16 vCPUs (AMD EPYC, Intel Xeon).", "melt and quench of the insulator on the channel with PET-MAD, 10 runs (271 atoms): 537 to 2,436 s each on 16 vCPUs (AMD EPYC, Intel Xeon).", "r²SCAN relaxation of the stack in our DFT code, 10 runs (271 atoms): 208 to 810 s each on 16 vCPUs (Intel Xeon)."]}